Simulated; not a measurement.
{"series": "Core levels after adsorption of the compounds MF6 on β-Si₃N₄(0001) with 6.0 OH and 6.0 NH per nm²", "what_changes": "the central atom M", "about": "These values are gathered from the members' own records, and the series may have further members that aren't given here. A pair of members is compared in the methods that have both. The methods disagree on it if two put it in opposite orders, each by more than any stated margin, and it's otherwise too close to tell if one is within that margin. Signs are counted likewise. A percentage is null where the mean size is within the margin. Agreement between methods doesn't show that they're right.", "quantities": [{"quantity": "shift from the substrate's own line, of a surface atom that the species has changed, in eV", "methods_and_checks": ["Plane-wave PAW DFT in VASP 6.6.1, as the difference of total energies with and without a core hole, corrected on a surface for the hole's periodic images. Each functional takes the same structure, which r²SCAN+rVV10 in our DFT code relaxed, mostly from a learned potential's proposal. Each element's binding energies are tied to one measured line, so the functionals' agreement on their size shows little, and it's their changes between members that test them. The runs have a frozen core, and on our test molecules r²SCAN's 2p shifts of Al, Si, P and S were on average 6 to 7% larger than all-electron PySCF's, by up to 0.6 eV, and some metals' were off by as large a share or more. A small shift whose initial- and final-state parts nearly cancel can be off by a larger one. A member with unlike atoms of an element gives the sort that its note names. Unless the quantity names an element, that atom can be of another element from one member to the next, as the one that binds comes first. Outside metals each face has its own zero, its vacuum level, so a change of binding energy between faces includes that of their potentials, and spectra wouldn't show it as it stands. Members can differ in their site and coverage, and their own records have the known errors."], "members": [{"member": "MoF6", "note": "1s of surface N bonded to 2 H and 2 Si; its sort is unchecked against measurements", "r²SCAN": 3.07, "HSE06": 3.11, "PBEsol": 2.85}, {"member": "WF6", "note": "1s of surface N bonded to 2 H and 2 Si; its sort is unchecked against measurements", "r²SCAN": 2.85, "HSE06": 2.88, "PBEsol": 2.65}], "agreement": {"margin": 0.1, "all methods": {"on_each_member's_sign": {"agree": 2, "disagree": 0}, "on_each_pair's_order": {"agree": 1, "disagree": 0}}, "HSE06 against r²SCAN": {"on_each_member's_sign": {"agree": 2, "disagree": 0}, "on_each_pair's_order": {"agree": 1, "disagree": 0}, "mean_difference": 0.035, "mean_absolute_difference_as_percent_of_the_mean_size": 1.2, "mean_absolute_difference_in_changes_between_members_as_percent_of_their_mean_size": 4.5}, "PBEsol against r²SCAN": {"on_each_member's_sign": {"agree": 2, "disagree": 0}, "on_each_pair's_order": {"agree": 1, "disagree": 0}, "mean_difference": -0.21, "mean_absolute_difference_as_percent_of_the_mean_size": 7.1, "mean_absolute_difference_in_changes_between_members_as_percent_of_their_mean_size": 9.1}}}]}